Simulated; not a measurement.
{"formula": "VRh4Ge2", "space_group": "R-3m", "property": "relaxed structure and formation energy", "method": {"name": "r²SCAN", "program": "dft", "known_error": "On magnetic metals in our tests, it missed measured formation enthalpies by 0.08 eV per atom and volumes by 2% on average. Its competing phases and elements may have used any of our builds. Put on one zero, their energies agreed within 0.13 meV per atom in nine of ten, but about one magnetic run in fifty ended in another state."}, "notes": ["A learned potential took the relaxation's first steps, and DFT finished it. No distortion of lower symmetry was looked for, except any that an order of spins or orbitals brings, so the crystal may be unstable against one.", "The hull is built from a list of measured and predicted phases of these elements, in the same method. Most of those were relaxed by a learned potential and then loosely by DFT, which in a few left the potential's cell as it was.", "In our tests the cohesive energies of 22 transition metals missed by 0.4 eV per atom on average, and a compound carries its elements' errors in proportion.", "The states at the Fermi level are averaged over about 0.1 eV.", "A label such as Rh1 counts that element's sites, in the structure's order.", "The formation energy is relative to bcc V, fcc Rh and diamond Ge.", "Our list of phases has no other structure of this formula, so none was compared.", "r²SCAN can give a metal moments that are too large, or that the real one lacks, and can choose the wrong order."], "values": {"formation_energy_eV_per_atom": -0.481, "energy_above_hull_meV_per_atom": 36, "cohesive_energy_eV_per_atom": 5.37, "band_gap_eV": 0.0, "states_at_fermi_level_per_eV_per_atom": 0.26, "unenhanced_sommerfeld_coefficient_mJ_per_K2_per_mol_of_atoms": 0.61, "density_g_per_cm3": 9.86, "volume_Å3_per_atom": 14.63, "magnetic_order": "antiferromagnetic", "kind_of_order_is_decided_in_this_method": true, "net_moment_μB_per_formula_unit": 0.0, "dimensions_of_bonding": 3, "is_polar": false, "nearest_neighbours_Å": {"Rh–Ge": 2.48, "V–Rh": 2.53}, "neighbours": {"V": "8 Rh (2 at 2.53 and 6 at 2.54 Å) and 6 Ge at 3.00 Å", "Rh1": "4 Ge (1 at 2.48 and 3 at 2.52 Å), 1 V at 2.53 Å and 6 Rh (3 at 2.95 and 3 at 2.97 Å)", "Rh2": "3 V at 2.54 Å, 4 Ge (3 at 2.59 and 1 at 2.62 Å) and 6 Rh (3 at 2.92 and 3 at 2.95 Å)", "Ge": "8 Rh at 2.48 to 2.62 Å and 3 V at 3.00 Å"}, "lowest_mixture_of_other_formulas": [{"formula": "V2Rh5Ge", "space_group": "Pbam", "share_of_atoms": 0.571, "formation_energy_eV_per_atom": -0.486, "structure_is_from": "Alexandria"}, {"formula": "RhGe", "space_group": "Pnma", "share_of_atoms": 0.429, "formation_energy_eV_per_atom": -0.558, "structure_is_from": "the Materials Project"}], "energy_above_that_mixture_meV_per_atom": 36}, "structure": {"cell": {"a": 4.168, "c": 20.425}, "sites": [["V", "3a", 0, 0, 0], ["Rh", "6c", 0, 0, 0.124], ["Rh", "6c", 0, 0, 0.3739], ["Ge", "6c", 0, 0, 0.2455]], "relaxed_in": "r²SCAN", "before_relaxation": {"source": "a calculated one from the Alexandria database", "space_group": "R-3m", "cell": {"a": 4.202, "c": 20.624}, "sites": [["V", "3a", 0, 0, 0], ["Rh", "6c", 0, 0, 0.1237], ["Rh", "6c", 0, 0, 0.3733], ["Ge", "6c", 0, 0, 0.2452]]}}, "notes_on_the_results": {"notes": ["It has no gap, as the valence and conduction bands overlap, by at least 0.39 eV."]}, "run_times": {"relaxation_and_ground_state": ["The learned potential PET-OMat, first guess at the structure, which DFT may not use (7 atoms): 14 s on 4 vCPUs (AMD EPYC).", "r²SCAN single point, 5 runs (7 atoms): from 7 s (500 k-points, light settings) to 21 s (864 k-points, spin-polarised) on 4 vCPUs (AMD EPYC), summing to 62 s.", "r²SCAN single point, 7 runs (spin-polarised): from 8 s (14 atoms, 256 k-points, light settings) to 67 s (28 atoms, 128 k-points, light settings) on 16 vCPUs (AMD EPYC), summing to 3.4 min.", "r²SCAN relaxation, 3 runs (spin-polarised): from 11 s (7 atoms, 392 k-points, 6 steps) to 52 s (14 atoms, 432 k-points, 4 steps) on 16 vCPUs (AMD EPYC), summing to 83 s.", "r²SCAN single point with band energies, 3 runs (14 atoms, 432 k-points, spin-polarised): from 30 s (bands at 11 k-points) to 75 s (bands at 282 k-points) on 16 vCPUs (AMD EPYC), summing to 2.5 min.", "Together these used 2.0 vCPU-hours."]}}